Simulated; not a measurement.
{"formula": "Y2PdCu", "space_group": "P2_1/m", "property": "orbital make-up of the electronic states", "method": {"name": "r²SCAN, with Löwdin's projections of the states", "program": "our DFT code", "known_error": "In our tests on 61 crystals, our DFT code and VASP agreed within 0.05 eV on a centre and 1 point on a share nine times in ten, but another choice of orbitals often changes a share by 10 to 60% of itself, and typically moves a centre by 0.1 eV, or by 0.3 for an early metal's d and 0.7 for a metal's p."}, "notes": ["Our DFT code projects the states on free atoms' orbitals, made orthogonal by Löwdin's method, and our own script averages over energy, so counts and shares are approximate.", "A shell's centre is the mean energy of the middle 80% of its filled states, over all its element's atoms, and its marks are the means around their 10% and 90% points. Its count includes its share of the bonds, so a formally empty shell has one too.", "Energies are from the Fermi level, and states are counted down to −12 eV, or −17 for Y 4d. A shell may have gaps between its marks, so its centre is a mean and needn't be a level. Weight in a distant band can pull a mark far out, and the centre too.", "Densities of states are of both spins, and are converged to about 5%, except beside narrow peaks and in dips. Those at the Fermi level are averaged over about 0.1 eV, so beside a steep edge they take in its tail.", "The rest of the states lies in shells that aren't named, such as most elements' outer s, or in no orbital, as between the atoms. Most metals' empty p shells aren't projected on, so their neighbours' counts and shares take in part of that weight.", "The d shell of Y is wide enough to take in part of the neighbours' states, so its weight in the filled states and at the Fermi level can be too high."], "caution": "The crystal's structure or ground state is in some doubt; see the notes after the results.", "values": {"filled_shells": {"Y 4d": {"electrons_per_atom": 2.0, "centre_eV": -2.04, "lower_mark_eV": -4.3, "upper_mark_eV": -0.3}, "Pd 4d": {"electrons_per_atom": 9.3, "centre_eV": -3.58, "lower_mark_eV": -4.2, "upper_mark_eV": -2.6}, "Cu 3d": {"electrons_per_atom": 9.7, "centre_eV": -3.26, "lower_mark_eV": -4.0, "upper_mark_eV": -2.7}}, "states_at_the_fermi_level_per_eV_per_atom": 0.55, "mean_states_per_eV_per_atom_in_ranges_from_the_fermi_level": {"−1.5 to 0 eV": 0.48, "−0.3 to 0 eV": 0.59, "0 to 0.3 eV": 0.69, "0 to 1.5 eV": 0.91}, "shares_at_the_fermi_level_percent": {"Y 4d": 69, "Pd 4d": 4, "Cu 3d": 2, "the rest": 24}, "states_at_the_fermi_level_per_eV_per_atom_of_its_element": {"Y 4d": 0.76, "Pd 4d": 0.088, "Cu 3d": 0.054}}, "structure": {"cell": {"a": 5.513, "b": 4.514, "c": 7.529, "beta": 110.07}, "sites": [["Y", "2e", 0.2227, 0.25, 0.4302], ["Y", "2e", 0.2232, 0.25, 0.9316], ["Pd", "2e", 0.6548, 0.25, 0.7871], ["Cu", "2e", 0.6532, 0.25, 0.29]], "relaxed_in": "r²SCAN", "starting_structure": "a calculated one from the Open Quantum Materials Database"}, "ground_state": {"method": "r²SCAN", "program": "our DFT code", "energy_above_hull_meV_per_atom": 0, "magnetic_order": "none"}, "notes_on_the_results": {"notes": ["Within 1.5 eV of the Fermi level the density of states, per eV and atom and averaged over about 0.1 eV, is highest (1.09) at +1.40 eV. Within 1.5 eV of the Fermi level it is lowest (0.17) at the lower end of that range.", "The remaining notes are on the crystal's structure and ground state.", "Learned potentials relaxed some other structures of this formula and put them higher, and DFT didn't calculate them, so one may still be lower."]}, "run_times": {"this_property": ["Our DFT code, r²SCAN single point with density of states (8 atoms, 280 k-points, 1,950-point k-mesh for the density of states): 35 s on 16 vCPUs (AMD EPYC)."]}}